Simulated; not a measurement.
{"formula": "KGeH3", "space_group": "Pnma", "property": "relaxed structure and formation energy", "method": {"name": "r²SCAN", "program": "dft", "known_error": "On compounds other than oxides and halides in our tests, it missed measured formation enthalpies by 0.06 eV per atom and volumes by 1.6% on average. Its competing phases and elements may have used any of our builds. Put on one zero, their energies agreed within 0.13 meV per atom in nine of ten, but about one magnetic run in fifty ended in another state."}, "notes": ["A learned potential took the relaxation's first steps, and DFT finished it. No distortion of lower symmetry was looked for, except any that an order of spins or orbitals brings, so the crystal may be unstable against one.", "The hull is built from a list of measured and predicted phases of these elements, in the same method. Most of those were relaxed by a learned potential and then loosely by DFT, which in a few left the potential's cell as it was.", "The formation energy leaves out zero-point energy, which matters with so much hydrogen.", "A label such as H1 counts that element's sites, in the structure's order.", "The formation energy is relative to bcc K, diamond Ge and H₂ molecules.", "Our list of phases has no other structure of this formula, so none was compared.", "The gap in r²SCAN is typically 20 to 30% too narrow, by our tests."], "values": {"formation_energy_eV_per_atom": -0.185, "energy_above_hull_meV_per_atom": 0, "cohesive_energy_eV_per_atom": 2.53, "band_gap_eV": 3.34, "gap_is_direct": true, "least_direct_gap_eV": 3.34, "density_g_per_cm3": 2.28, "volume_Å3_per_atom": 16.73, "magnetic_order": "none", "dimensions_of_bonding": 3, "is_polar": false, "nearest_neighbours_Å": {"Ge–H": 1.59, "K–H": 2.8}, "neighbours": {"K": "9 H at 2.80 to 2.98 Å", "Ge": "3 H (1 at 1.59 and 2 at 1.61 Å) [GeH₃ trigonal pyramid]", "H1": "1 Ge at 1.59 Å and 3 K (2 at 2.96 and 1 at 2.98 Å)", "H2": "1 Ge at 1.61 Å and 3 K (1 at 2.80, 1 at 2.81 and 1 at 2.85 Å)"}, "shortest_distances_of_other_pairs_Å": {"K–Ge": 3.57, "Ge–Ge": 3.57}, "lowest_mixture_of_other_formulas": [{"formula": "KGeH2", "space_group": "P1", "share_of_atoms": 0.8, "formation_energy_eV_per_atom": -0.191, "structure_is_from": "Alexandria"}, {"formula": "H2", "share_of_atoms": 0.2}], "energy_above_that_mixture_meV_per_atom": -32}, "structure": {"cell": {"a": 8.892, "b": 5.426, "c": 6.937}, "sites": [["K", "4c", 0.1837, 0.25, 0.1562], ["Ge", "4c", 0.0551, 0.25, 0.652], ["H", "4c", 0.3789, 0.25, 0.8065], ["H", "8d", 0.0836, 0.0375, 0.8091]], "relaxed_in": "r²SCAN", "before_relaxation": {"source": "a guess, made by putting other elements into another crystal's structure, and relaxing or resizing it with learned potentials", "space_group": "Pnma", "cell": {"a": 8.988, "b": 5.428, "c": 7.032}, "sites": [["K", "4c", 0.1827, 0.25, 0.1562], ["Ge", "4c", 0.0568, 0.25, 0.655], ["H", "4c", 0.3834, 0.25, 0.8097], ["H", "8d", 0.0831, 0.0389, 0.8086]]}}, "notes_on_the_results": {"notes": ["The relaxed crystal is itself among the listed phases, one built by analogy with a form of KSiH₃.", "No moments survive from a start with parallel spins.", "The band gap is direct, at Γ."]}, "run_times": {"relaxation_and_ground_state": ["The learned potential PET-MAD, first guess at the structure, which DFT may not use (20 atoms): 17 s on 4 vCPUs (AMD EPYC).", "r²SCAN single point (20 atoms, 36 k-points, spin-polarised): 23 s on 4 vCPUs (Intel Xeon).", "r²SCAN relaxation, 2 runs (20 atoms): 7 s (120 k-points, 2 steps) and 10 s (36 k-points, 8 steps) on 16 vCPUs (Intel Xeon).", "r²SCAN single point with band energies (20 atoms, 36 k-points, bands at 55 k-points): 9 s on 16 vCPUs (Intel Xeon).", "r²SCAN single point with band energies (20 atoms, 36 k-points, bands at 4 k-points): 13 s on 4 vCPUs (Intel Xeon).", "Together these used 10 vCPU-minutes."]}}